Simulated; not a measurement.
{"formula": "Sr3In2P4", "space_group": "Pnnm", "property": "point defect", "of": {"defect": "In on P's site", "site": ["P", "4g", 0.2453, 0.8339, 0]}, "method": {"name": "r²SCAN+rVV10 supercell at one k-point, searched from several starting structures in PBEsol, corrected for its size, and set against HSE06's band edges", "program": "VASP 6.6.1, with our DFT code for the band edges and the permittivity, and pydefect 0.10.1 for the correction"}, "notes": ["Charges from +4 to −2 were calculated, in a supercell of 72 atoms whose images lie 11.0 Å apart. There, at one mean-value k-point, away from Γ, VASP relaxed 26 defect structures with PBEsol, and then, with r²SCAN+rVV10, the best at each charge that the defect held. A relaxation stops, often at its first step in the second functional, once it is predicted to gain under 4 meV more in the first or 8 meV in the second, and that gain is counted. One that runs out of steps may have up to 50 meV left. The size correction (after Kumagai and Oba) uses a static permittivity of 14.8 to 17.5 by axis. Of two sites it is on the one that is lowest at a charge of −2, by 0.96 eV in PBEsol. Its other charges were started only there, and on another site its levels may differ."], "caution": "The crystal's structure or ground state is in some doubt; see the notes after the results.", "structure": {"cell": {"a": 6.849, "b": 16.289, "c": 4.297}, "sites": [["Sr", "2a", 0, 0, 0], ["Sr", "4g", 0.2883, 0.1985, 0], ["In", "4g", 0.1341, 0.4146, 0], ["P", "4g", 0.2388, 0.5676, 0], ["P", "4g", 0.2453, 0.8339, 0]], "relaxed_in": "r²SCAN+rVV10", "starting_structure": "a calculated one from the Materials Project"}, "values": {"host_band_gap_eV": 1.33, "stable_charges": [2, 1, 0, -1], "transition_levels": [{"charges": "+2/+1", "above_valence_band_eV": 0.01, "below_conduction_band_eV": 1.32}, {"charges": "+1/0", "above_valence_band_eV": 0.4, "below_conduction_band_eV": 0.93}, {"charges": "0/-1", "above_valence_band_eV": 0.73, "below_conduction_band_eV": 0.6}], "formation_energy_with_fermi_level_at_valence_band_top_eV": {"+4": 1.51, "+3": 1.49, "+2": 1.46, "+1": 1.47, "0": 1.87, "-1": 2.6, "-2": 4.15}, "formation_energy_with_fermi_level_in_mid_gap_eV": 1.87, "growth_for_these_energies": {"favours_the_defect": "most", "chemical_potentials_from_elements_at_0_K_eV": {"In": -0.18, "P": -0.87}, "in_equilibrium_with": ["solid SrIn₂P₂ from the Materials Project", "solid Sr₃InP₃ from the Materials Project"]}, "opposite_growth": {"chemical_potentials_from_elements_at_0_K_eV": {"In": -0.56, "P": -0.29}, "in_equilibrium_with": ["solid Sr₃P₄ from the Materials Project", "solid SrP₃ from the Materials Project"], "adds_to_formation_energy_eV": 0.96}, "unpaired_electrons": {"+2": null, "+1": 1, "0": null, "-1": 1}, "capture_of_a_carrier": {"charge_before": -1, "captures": "hole", "zero_phonon_line_eV": 0.73, "relaxation_energy_eV": 0.27, "mean_phonon_energy_meV": 20, "huang_rhys_factor": 13.7, "classical_barrier_to_nonradiative_capture_eV": 0.2, "emission_peak_if_radiative_eV": 0.46, "emission_width_at_300_K_eV": 0.28}}, "ground_state": {"method": "r²SCAN+rVV10", "program": "our DFT code", "energy_above_hull_meV_per_atom": 0, "magnetic_order": "none"}, "notes_on_the_results": {"notes": ["Aligned by the mean electrostatic potential, HSE06's valence-band top lies 0.27 eV below r²SCAN+rVV10's, and its conduction-band bottom 0.09 eV above r²SCAN+rVV10's, whose gap is 0.97 eV with the supercell's settings. Unless it is said below, a deep level stays put while those edges move, so its depth changes by that edge's shift.", "At a charge of −1, with one unpaired electron and 51% of the atoms' spin on one In, it has 2 In at 2.81 Å and 5 Sr at 3.12 to 3.51 Å, where P had 2 In at 2.65 Å and 5 Sr at 3.09 to 3.69 Å, and lies 0.3 Å off the site. At a charge of 0, with two unpaired electrons and 47% of the atoms' spin on one In, it has 2 In at 2.81 Å and 5 Sr at 3.22 to 3.69 Å, where P had 2 In at 2.65 Å and 5 Sr at 3.09 to 3.69 Å. At a charge of +1, with one unpaired electron and 43% of the atoms' spin on one In, it has 2 In at 2.82 Å and 5 Sr at 3.28 to 3.75 Å, where P had 2 In at 2.65 Å and 5 Sr at 3.09 to 3.69 Å. At a charge of +2, it has 2 In at 2.83 Å and 5 Sr at 3.33 to 3.86 Å, where P had 2 In at 2.65 Å and 5 Sr at 3.09 to 3.69 Å.", "At a charge of +4 it or the atoms near it can rearrange, but the best such structure that was found misses being stable by 0.06 eV where it comes nearest: it has 3 P at 2.61 to 2.89 Å, 1 In at 3.02 Å and 2 Sr at 3.10 to 3.26 Å, where P had 2 In at 2.65 Å and 5 Sr at 3.09 to 3.69 Å (of which 3 Sr are now 3.45 to 5.42 Å away and 1 In is now 5.42 Å away), and lies 2.4 Å off the site.", "At a charge of −1 the defect can capture a hole from the valence-band top, which frees 0.73 eV. The atoms then move, by 3.6 amu^½ Å in mass-weighted distance, and give 0.27 eV to phonons, so the emission peaks at 0.46 eV. Of that relaxation, 0.07 eV is the correction for the cell's size, mostly for the ions' polarisation beyond it. The motion and its forces are only those within the cell. By the forces that set off that motion, the phonons' mean energy is 20 meV, and so the Huang–Rhys factor is 14. That makes the band 0.17 eV wide at half its height in the cold, and 0.28 eV at 300 K. The two states' parabolas cross 0.20 eV up, which is the classical barrier to capture without light. Any error in HSE06's gap passes into these energies. Stiff modes rule the phonons' mean energy, so the Huang–Rhys factor is a lower bound. In our tests in GaN, this method's emission peaks were 0.15 to 0.9 eV too low.", "The spin isn't settled, since with two unpaired electrons the charge of +2 lies only about 0.07 eV higher than with none; and with no unpaired electrons the charge of 0 lies only about 0.02 eV higher than with two. That near the valence-band top, and at so high a charge, (+2/+1) may not lie in the gap at all, given the error of the correction for the cell's size.", "At a charge of +3, where it isn't stable, the last carriers may be the band's own, which only so small a cell holds near the defect. The size correction reaches 1.6 eV, so the energy at a charge of +4 is less sure. The level (+2/+1) lies inside r²SCAN's own valence band, and would leave the gap if it moved with that edge to HSE06's. Each charge's spin was chosen at a k-point that splits degenerate levels, and in PBEsol unless another came close there, so a higher one may be the true one. Only the nearest neighbours are listed, so longer bonds may be left out.", "The remaining notes are on the crystal's structure and ground state.", "Learned potentials relaxed some other structures of this formula and put them higher, and DFT didn't calculate them, so one may still be lower.", "At its size, the gap in r²SCAN+rVV10 is typically 20 to 40% too narrow, by our tests, and can be under half the real one."], "on_the_method": {"known_error": "This sort of defect wasn't checked systematically, but donors' levels deeper than 0.1 eV were 0.4 eV from measured ones on average, and anion vacancies' 0.6 eV; formation energies were 0.5 eV off for Schottky and Frenkel pairs, nearly all in halides, and a like calculation of neutral oxygen vacancies was 0.8 eV off."}}, "run_times": {"this_property": ["Our DFT code, r²SCAN single point, 2 runs (18 atoms): 14 s (24 k-points) and 25 s (84 k-points) on 4 vCPUs (AMD EPYC).", "Our DFT code, r²SCAN single point with band energies (18 atoms, 24 k-points, bands at 44 k-points): 10 s on 16 vCPUs (AMD EPYC).", "Our DFT code, r²SCAN single point with band energies (18 atoms, 24 k-points, bands at 4 k-points): 10 s on 4 vCPUs (AMD EPYC).", "Our DFT code, HSE06 single point (18 atoms, 30 k-points): 86 s on 32 vCPUs (AMD EPYC).", "Our DFT code, r²SCAN single point with band energies (18 atoms, 64 k-points, bands at 4 k-points): 21 s on 4 vCPUs (AMD EPYC).", "Our DFT code, r²SCAN DFPT Γ-point phonons, permittivity and Born charges with their ground state (18 atoms, 48 k-points, 234-point k-mesh for the density and further k-points of its own for the field's response): 3.0 min on 16 vCPUs (AMD EPYC).", "pydefect, finite-size charge corrections, 31 runs: 2 to 3 s each on 4 vCPUs, summing to 68 s.", "Its runs, timed or not, include those on the perfect crystal, and any on an element, but not those behind its hull of competing phases."]}}